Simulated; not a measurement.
{"material": "amorphous SiO₂/largely crystalline HfO₂ with an oxide layer of 75% Sr and 25% Mg", "family": "dipole layers between amorphous silica and largely crystalline hafnia", "design": {"dopant": "Mg", "codopant": "Sr", "share": 75}, "added_cations_1e14_per_cm2": {"Mg": 1.81, "Sr": 5.44}, "method": "Learned potentials made this structure. NEP89 quenched the two films, and PET-MAD relaxed them, and then, with every mass set to 25 u, melted the middle of the stack at 5000 K, held it at 3200 K for 4.5 ps, cooled it to 1400 K in 9 ps and then to 100 K, and relaxed it. r²SCAN at 500 eV (PAW, Γ point, dipole correction) then relaxed it for up to 12 steps, towards 0.12 eV/Å. Atoms tagged 0 stayed where the potentials put them, and those tagged 2 moved as one body. The undoped stacks' and crystalline oxides' values were calculated beforehand in the DFT code, with the same PAW files. A threshold shift is the vacuum step of a blank, which is the same stack with a layer of HfO₂, less this stack's.", "check_against_measurements": "This method missed its check: for six elements, differences between mean shifts were 0.32 V off, where 0.25 was allowed and predicting no change gives 0.44. That supports a large change's direction, and not its size. The other quantities are unchecked. Measured with Sr alone, in other stacks: the most negative of five caps of unknown dose (Kirsch et al., Applied Physics Letters, 2008), whose shifts were 0.25 to 0.6 V in size (Sivasubramani et al., VLSI Symposium 2007).", "limits": "There is no silicon channel, gate metal or fixed charge, and the layer was put at the interface by hand. The potentials have no explicit long-range electrostatics. PET-MAD's energies favour large dipoles more than r²SCAN's do, so it probably exaggerates differences between layers. The slab's free faces can set its gap. The melt's height is fixed by an assumed volume for each oxide, which the added thickness mostly repeats.", "note": "This is one small glass. Its step scatters from glass to glass by 0.6 to 1.2 V, depending on the layer, so only the mean of many is a prediction. A state's shares are as the DFT code divides it among the atoms, and another division would give other shares.", "zero_of_the_shifts": "The blank only adds HfO₂ to HfO₂, which should shift nothing, yet its vacuum step lies 0.26 ± 0.05 V from that of the stack with no layer, for an unknown cause. So the zero of these shifts is unsure by about that much, and those from the blank were mostly more negative than the measured ones.", "threshold_shift_of_all_cells_V": {"mean": -1.016, "standard_error": 0.078, "cells": 127, "mean_from_the_stack_with_no_layer": -0.744}, "r2SCAN": {"vacuum_step_hafnia_less_silica_eV": -1.423, "slab_gap_eV": 3.758, "highest_filled_state_shares": {"Si": 0.0, "O": 0.94, "Hf": 0.04, "Sr": 0.01, "Mg": 0.0}, "lowest_empty_state_shares": {"Si": 0.0, "O": 0.41, "Hf": 0.58, "Sr": 0.01, "Mg": 0.0}, "threshold_shift_V": 0.027, "largest_force_left_eV_per_angstrom": 0.096, "dopants": {"Mg": {"effective_coordination_number": 3.62, "oxygen_bond_angstrom": 1.961, "share_of_its_oxygens_on_Si": 0.62, "share_of_its_oxygens_on_Hf": 0.62}, "Sr": {"effective_coordination_number": 4.79, "oxygen_bond_angstrom": 2.486, "share_of_its_oxygens_on_Si": 0.43, "share_of_its_oxygens_on_Hf": 0.57}}, "Si_O_Si_bridges": 43, "oxygens_on_one_Si": 10, "O_O_bonds": 0}, "structure_from_the_learned_potentials": {"cell_angstrom": [10.5, 10.5, 29.0], "elements": "Si O O Si O O O O O O O O O O Si O O O O Si O Si O Si O O O Si O O Si O Si Si O O O O O Si O O Si Si Si Si Si O O O O O O Si Si O O O Si Si Si Si O O O O O O Si Si O O O O Hf O O Hf Hf O O Hf O O O O O Hf Hf O O Hf Hf O O Hf O O O O O Hf O O O Hf Hf Hf O O Hf O O O Hf O O O O O O O O Hf O Hf Hf Hf Hf O O O O O O O O Hf Hf Hf Hf O O O O O O O O O Sr Mg Sr Sr Sr Mg Sr O Sr O", "tags": "1001111100110100100000001010110110011001000101000001100100111100111110012212212222211111122211212111212122211212122211221122112121112212122211111111111111111111", "positions_angstrom": [[5.49, 4.896, 9.921], [6.033, 1.217, 6.419], [3.886, 8.082, 8.735], [3.145, 4.623, 11.706], [1.072, 3.489, 14.1], [10.294, 6.914, 11.739], [0.054, 0.859, 9.411], [6.539, 3.684, 10.141], [4.447, 2.524, 8.145], [1.002, 2.716, 5.382], [3.158, 3.248, 12.573], [8.026, 2.122, 11.728], [8.086, 0.843, 8.104], [1.608, 7.523, 9.922], [3.244, 1.565, 8.675], [6.092, 9.52, 7.951], [1.68, 5.132, 11.358], [9.304, 9.105, 8.153], [6.905, 5.936, 6.147], [1.547, 9.244, 5.986], [5.449, 5.414, 8.398], [9.769, 4.477, 8.614], [0.288, 3.91, 7.514], [2.596, 6.413, 6.109], [6.536, 0.007, 12.353], [10.462, 9.365, 5.706], [8.603, 10.339, 10.599], [6.982, 0.121, 7.121], [4.015, 4.415, 10.362], [7.593, 8.211, 11.698], [2.14, 1.703, 5.997], [8.461, 4.662, 11.715], [5.274, 6.424, 12.51], [4.805, 9.402, 8.922], [7.857, 9.764, 6.053], [9.025, 3.33, 9.481], [5.208, 8.046, 12.67], [8.753, 5.523, 7.924], [1.642, 5.239, 5.511], [1.221, 0.993, 10.62], [5.622, 3.816, 6.246], [9.032, 7.354, 6.09], [8.516, 5.862, 6.36], [8.059, 0.524, 11.985], [4.952, 2.414, 6.595], [8.847, 9.931, 14.903], [9.152, 8.893, 6.518], [4.192, 6.049, 6.089], [2.104, 0.169, 5.445], [2.278, 7.878, 5.404], [9.487, 4.816, 5.499], [2.54, 1.837, 10.079], [1.596, 10.058, 11.115], [5.515, 5.344, 6.762], [2.284, 7.912, 8.486], [5.389, 9.371, 10.414], [2.138, 6.531, 7.664], [2.01, 1.713, 7.633], [9.188, 0.043, 9.057], [1.803, 2.411, 13.168], [0.807, 6.304, 10.663], [8.027, 3.463, 10.771], [3.814, 0.082, 8.513], [1.738, 9.137, 7.589], [10.485, 5.502, 9.581], [7.248, 9.781, 15.213], [5.895, 6.097, 10.981], [0.807, 1.953, 11.919], [6.206, 8.969, 11.754], [0.465, 4.179, 5.924], [3.65, 2.209, 5.647], [6.133, 5.609, 13.566], [7.262, 10.177, 23.552], [2.014, 3.166, 23.569], [7.081, 8.304, 19.458], [2.015, 10.171, 23.557], [4.458, 6.663, 23.618], [1.73, 8.513, 19.332], [5.887, 3.166, 22.078], [9.702, 3.17, 23.615], [7.262, 3.173, 23.545], [0.642, 10.171, 22.085], [9.704, 6.673, 23.609], [4.597, 6.033, 16.09], [8.959, 0.152, 13.329], [8.017, 9.587, 18.176], [4.542, 1.651, 19.266], [4.864, 3.057, 17.863], [7.451, 5.06, 19.454], [2.014, 6.673, 23.568], [4.458, 3.161, 23.613], [0.644, 3.172, 22.094], [2.014, 5.167, 19.406], [8.878, 1.591, 18.844], [10.027, 4.921, 21.8], [6.108, 9.975, 16.799], [2.051, 8.419, 21.606], [0.411, 10.041, 19.98], [6.194, 10.126, 20.004], [1.027, 4.882, 17.701], [7.299, 8.42, 21.6], [6.35, 4.845, 15.421], [10.025, 8.422, 21.794], [9.595, 3.264, 16.4], [2.054, 4.923, 21.612], [8.557, 8.421, 23.182], [3.306, 1.414, 23.191], [6.996, 1.381, 19.472], [0.828, 6.699, 20.001], [7.3, 4.929, 21.596], [2.565, 1.447, 19.297], [4.457, 10.163, 23.616], [5.922, 6.612, 19.923], [9.704, 10.171, 23.608], [8.554, 1.421, 23.179], [7.297, 1.422, 21.594], [9.356, 0.458, 16.079], [2.876, 10.047, 18.792], [10.026, 1.424, 21.795], [4.771, 1.414, 21.794], [3.886, 4.653, 18.738], [5.753, 8.25, 17.836], [4.776, 4.917, 21.803], [3.306, 8.413, 23.191], [6.368, 3.249, 19.865], [4.782, 6.418, 17.967], [8.554, 4.921, 23.183], [9.907, 10.382, 18.197], [5.888, 10.167, 22.083], [1.304, 3.219, 19.855], [6.32, 4.826, 17.721], [0.825, 1.291, 17.957], [2.05, 1.426, 21.606], [4.774, 8.415, 21.8], [9.129, 4.226, 19.214], [7.264, 6.672, 23.562], [8.342, 6.861, 18.964], [0.645, 6.672, 22.091], [5.893, 6.667, 22.088], [3.309, 4.914, 23.196], [10.371, 3.162, 18.137], [4.558, 10.469, 15.858], [2.939, 2.454, 17.526], [2.992, 7.029, 18.649], [4.791, 3.34, 15.874], [3.753, 5.856, 12.579], [7.15, 3.03, 14.839], [2.479, 1.211, 14.0], [6.51, 1.455, 17.43], [8.099, 5.658, 15.556], [2.236, 0.265, 16.194], [8.383, 6.543, 11.489], [5.052, 1.62, 14.076], [9.636, 6.818, 16.887], [2.6, 4.349, 15.766], [8.105, 2.071, 16.255], [0.32, 8.983, 12.64], [9.773, 8.641, 14.868], [9.243, 4.035, 14.013], [0.568, 8.768, 17.688]]}, "structure_after_r2SCAN": {"cell_angstrom": [10.5, 10.5, 29.0], "elements": "Si O O Si O O O O O O O O O O Si O O O O Si O Si O Si O O O Si O O Si O Si Si O O O O O Si O O Si Si Si Si Si O O O O O O Si Si O O O Si Si Si Si O O O O O O Si Si O O O O Hf O O Hf Hf O O Hf O O O O O Hf Hf O O Hf Hf O O Hf O O O O O Hf O O O Hf Hf Hf O O Hf O O O Hf O O O O O O O O Hf O Hf Hf Hf Hf O O O O O O O O Hf Hf Hf Hf O O O O O O O O O Sr Mg Sr Sr Sr Mg Sr O Sr O", "tags": "1001111100110100100000001010110110011001000101000001100100111100111110012212212222211111122211212111212122211212122211221122112121112212122211111111111111111111", "positions_angstrom": [[5.393, 4.99, 9.93], [6.033, 1.217, 6.419], [3.886, 8.082, 8.735], [3.12, 4.771, 11.742], [1.127, 3.566, 13.999], [10.054, 6.937, 11.606], [0.036, 0.89, 9.374], [6.365, 3.732, 10.236], [4.447, 2.524, 8.145], [1.002, 2.716, 5.382], [3.111, 3.302, 12.418], [7.97, 2.157, 11.608], [8.086, 0.843, 8.104], [1.478, 7.562, 9.871], [3.244, 1.565, 8.675], [6.092, 9.52, 7.951], [1.718, 5.523, 11.636], [9.304, 9.105, 8.153], [6.905, 5.936, 6.147], [1.547, 9.244, 5.986], [5.449, 5.414, 8.398], [9.769, 4.477, 8.614], [0.288, 3.91, 7.514], [2.596, 6.413, 6.109], [6.461, 0.146, 12.313], [10.462, 9.365, 5.706], [8.594, 10.335, 10.567], [6.982, 0.121, 7.121], [3.862, 4.652, 10.318], [7.49, 8.341, 11.815], [2.14, 1.703, 5.997], [8.407, 4.704, 11.61], [5.305, 6.581, 12.478], [4.805, 9.402, 8.922], [7.857, 9.764, 6.053], [8.869, 3.358, 9.376], [5.018, 8.178, 12.618], [8.753, 5.523, 7.924], [1.642, 5.239, 5.511], [1.206, 1.043, 10.567], [5.622, 3.816, 6.246], [9.032, 7.354, 6.09], [8.516, 5.862, 6.36], [8.004, 0.577, 11.902], [4.952, 2.414, 6.595], [8.845, 10.0, 14.754], [9.152, 8.893, 6.518], [4.192, 6.049, 6.089], [2.104, 0.169, 5.445], [2.278, 7.878, 5.404], [9.487, 4.816, 5.499], [2.543, 1.88, 10.065], [1.613, 10.121, 11.064], [5.515, 5.344, 6.762], [2.284, 7.912, 8.486], [5.36, 9.46, 10.409], [2.138, 6.531, 7.664], [2.01, 1.713, 7.633], [9.186, 0.046, 9.034], [1.781, 2.467, 13.044], [0.701, 6.349, 10.663], [7.923, 3.513, 10.695], [3.814, 0.082, 8.513], [1.738, 9.137, 7.589], [10.674, 5.251, 9.654], [7.256, 9.809, 15.05], [5.804, 6.24, 10.92], [0.739, 2.037, 11.825], [6.105, 9.095, 11.788], [0.465, 4.179, 5.924], [3.65, 2.209, 5.647], [6.506, 6.031, 13.372], [7.277, 10.403, 23.271], [2.029, 3.392, 23.288], [7.051, 8.54, 19.202], [2.03, 10.396, 23.276], [4.473, 6.888, 23.337], [1.766, 8.727, 19.072], [5.902, 3.392, 21.797], [9.717, 3.395, 23.334], [7.277, 3.399, 23.264], [0.657, 10.397, 21.804], [9.718, 6.899, 23.328], [4.703, 6.309, 15.794], [8.93, 0.245, 13.218], [7.983, 9.905, 18.016], [4.528, 1.885, 19.018], [4.87, 3.254, 17.59], [7.462, 5.287, 19.178], [2.029, 6.899, 23.287], [4.473, 3.386, 23.332], [0.659, 3.398, 21.813], [2.033, 5.376, 19.116], [8.932, 1.836, 18.613], [10.042, 5.146, 21.519], [6.099, 10.193, 16.573], [2.066, 8.644, 21.325], [0.46, 10.272, 19.718], [6.155, 10.366, 19.741], [1.066, 5.074, 17.402], [7.314, 8.646, 21.32], [6.465, 5.066, 15.215], [10.04, 8.648, 21.513], [9.632, 3.341, 16.122], [2.068, 5.149, 21.332], [8.572, 8.647, 22.902], [3.321, 1.639, 22.91], [7.041, 1.584, 19.198], [0.848, 6.911, 19.71], [7.315, 5.154, 21.316], [2.569, 1.648, 19.016], [4.472, 10.389, 23.335], [5.91, 6.826, 19.643], [9.718, 10.397, 23.328], [8.568, 1.647, 22.899], [7.312, 1.647, 21.313], [9.335, 0.574, 15.886], [2.918, 10.246, 18.518], [10.041, 1.65, 21.515], [4.786, 1.64, 21.513], [3.889, 4.879, 18.416], [5.735, 8.483, 17.59], [4.791, 5.143, 21.522], [3.321, 8.638, 22.91], [6.408, 3.461, 19.575], [4.799, 6.641, 17.688], [8.569, 5.146, 22.902], [9.92, 10.585, 17.955], [5.903, 10.392, 21.802], [1.305, 3.438, 19.573], [6.341, 5.054, 17.452], [0.849, 1.465, 17.675], [2.065, 1.651, 21.325], [4.789, 8.64, 21.519], [9.15, 4.53, 18.803], [7.279, 6.898, 23.281], [8.324, 7.119, 18.72], [0.66, 6.897, 21.81], [5.908, 6.893, 21.807], [3.324, 5.14, 22.915], [10.395, 3.342, 17.849], [4.585, 10.705, 15.602], [2.96, 2.652, 17.24], [2.991, 7.244, 18.328], [4.825, 3.597, 15.606], [3.97, 5.706, 12.784], [7.169, 3.237, 14.583], [2.472, 1.243, 13.797], [6.518, 1.687, 17.167], [8.253, 5.751, 15.396], [2.245, 0.328, 15.96], [8.104, 6.566, 11.834], [4.994, 1.855, 13.819], [9.775, 6.893, 16.769], [2.675, 4.631, 15.504], [8.102, 2.23, 15.98], [0.163, 9.031, 12.421], [9.793, 8.727, 14.711], [9.34, 4.119, 13.808], [0.585, 8.976, 17.448]]}, "run_times": ["melt and quench of 2 cells with the learned potential PET-MAD, 64 runs (160 atoms): 2,063 to 6,401 s each on 4 vCPUs (AMD EPYC, Intel Xeon).", "r²SCAN relaxation, 127 runs (160 atoms): 87 to 799 s each on 16 vCPUs (AMD EPYC, Intel Xeon).", "HSE06 single point, 4 runs (160 atoms): 402 to 529 s each on 16 vCPUs (AMD EPYC)."]}